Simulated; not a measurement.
{"formula": "RbFeCrS3", "space_group": "P2_1/m", "property": "magnetic ground state among collinear orders", "method": {"name": "r²SCAN", "program": "dft", "known_error": "On metals of V to Ni other than oxides and halides in our tests, it told rightly whether a magnet has a net moment or is an antiferromagnet in 82 of 96, made strong magnets' net moments 14% too large on average, and gave moments to 13 of 22 that have no magnetic order. Its competing phases and elements may have used any of our builds. Put on one zero, their energies agreed within 0.13 meV per atom in nine of ten, but about one magnetic run in fifty ended in another state."}, "notes": ["The moments are spins alone, and a site's is that within a sphere whose radius is about 0.4 of its atom's shortest bond.", "A label such as S1 counts that element's sites, in the structure's order.", "r²SCAN can give a metal moments that are too large, or that the real one lacks, and can choose the wrong order.", "r²SCAN puts the magnetic metals Cr, Fe and Co too low in energy beside many of their compounds, so this crystal's energy above the hull may be too high."], "caution": "Some of these results are doubtful; see the notes after them.", "structure": {"cell": {"a": 8.509, "b": 3.643, "c": 9.359, "beta": 114.75}, "sites": [["Rb", "2e", 0.232, 0.25, 0.2474], ["Fe", "2e", 0.0828, 0.25, 0.6001], ["Cr", "2e", 0.6696, 0.25, 0.1468], ["S", "2e", 0.1347, 0.25, 0.8562], ["S", "2e", 0.5233, 0.25, 0.868], ["S", "2e", 0.771, 0.25, 0.4419]], "relaxed_in": "r²SCAN", "starting_structure": "a calculated one from the Alexandria database"}, "values": {"magnetic_order": "ferrimagnetic", "kind_of_order_is_decided_in_this_method": false, "net_moment_μB_per_formula_unit": 1.0, "magnetisation_T": 0.088, "site_moments_μB": {"Fe": 3.2, "Cr": -2.7, "S1": 0.12, "S2": 0.14, "S3": 0.18}, "spin_polarisation_at_fermi_level_percent": -100, "whole_band_gap_of_the_insulating_spin_eV": 1.65, "list_of_orders": [{"order": "the ground state's order (spins opposed in none of the Fe–Fe pairs at 2.57 Å, all of the Cr–Fe pairs at 3.20 Å, none of the Cr–Cr pairs at 3.47 Å and all of the Cr–Fe pairs at 7.25 Å)", "energy_meV_per_magnetic_atom": -68}, {"order": "spins opposed in none of the Fe–Fe pairs at 2.57 Å, all of the Cr–Fe pairs at 3.20 Å, none of the Cr–Cr pairs at 3.47 Å and none of the Cr–Fe pairs at 7.25 Å", "energy_meV_per_magnetic_atom": -68}, {"order": "spins opposed in none of the Fe–Fe pairs at 2.57 Å, all of the Cr–Fe pairs at 3.20 Å, all of the Cr–Cr pairs at 3.47 Å and none of the Cr–Fe pairs at 7.25 Å", "energy_meV_per_magnetic_atom": -52}, {"order": "parallel spins", "energy_meV_per_magnetic_atom": 0}, {"order": "spins opposed in all of the Fe–Fe pairs at 2.57 Å, all of the Cr–Fe pairs at 3.20 Å, none of the Cr–Cr pairs at 3.47 Å and all of the Cr–Fe pairs at 7.25 Å", "energy_meV_per_magnetic_atom": 42}]}, "ground_state": {"method": "r²SCAN", "program": "dft", "energy_above_hull_meV_per_atom": 14}, "notes_on_the_results": {"notes": ["By their coarse meshes of k-points, the list's energies can be several meV off.", "The polarisation is averaged over about 0.1 eV, and is negative since it favours the minority spin.", "The magnetic order is undecided, since the lowest states are too close to rank with confidence. One of them has opposed spins and no net moment, and the values are for another. Spins are parallel out to 2.57 Å, and opposed in all of the Cr–Fe pairs at 3.03 Å and in none of the Cr–Cr pairs at 3.54 Å.", "This is the lowest state found from 27 collinear starts. The list's distances and energies, per Fe or Cr atom, are from rougher runs with fewer k-points, on the structure relaxed from parallel spins. With the two compared states relaxed and with the full k-points, this state lies 99 meV per Fe or Cr atom below parallel spins. The list leaves out further states, from −52 up.", "It is a half-metal, with its gap in the majority spin.", "The ground state's bands, in r²SCAN, touch or overlap only slightly, and that functional can close a real gap."]}}